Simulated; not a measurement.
{"material": "amorphous Si₀.₆Zn₀.₄O₁.₆ on monolayer WSe₂", "family": "amorphous insulators on monolayer channels", "design": {"channel": "WSe2", "host": "Si", "guest": "Zn", "share": 0.4, "nitrogen": 0}, "what": "one periodic stack of amorphous Si₀.₆Zn₀.₄O₁.₆ and monolayer WSe₂, with two interfaces", "formula": "W12Zn22H8O92Se24Si33", "method": "A stack is periodic, with one perfect trigonal prismatic sheet of 12 formula units between the two faces of a film of the insulator. The film was melted and quenched alone by the learned potential PET-MAD, with every mass set to 25 u, and four hydrogens on each face, which extra anions balance (two H₂O in an oxide). Restraints kept it within 21 Å, the anions apart, and each hydrogen on an anion near its face. That potential, with D3's dispersion, laid the sheet on the film and set the stack's height. Then r²SCAN+rVV10 relaxed its atoms for up to about eight steps at Γ, and r²SCAN at one other k-point lined up the sheet and the film's middle by the potentials at their atoms. The insulator's edges are medians over 6 cells of the glass alone, which PET-MAD quenched and r²SCAN relaxed. They are from PBE0 with 1/ε∞ of exact exchange, in one snapshot of PET-MAD's zero-point and 300 K vibrations. The sheet is cut from the 2H crystal, as r²SCAN+rVV10 relaxes that. Its edges are the free sheet's in HSE06, each moved as spin–orbit coupling moves r²SCAN's. The code is our DFT code, but for the crystal, the spin–orbit shifts and the glass's ε∞, which are VASP's. VASP is version 6.6.1, in our patched build r9 for the channel, and its unpatched build for the permittivity. Stacks and cells of the glass are tested by their structures, with limits of our own, and those that fail are left out of the means. A stack fails if its film flew apart in the melt, if its film is polarised, if it holds a molecule of N₂, or if it partly crystallised. A cell of the glass fails for either of the last two reasons, and also counts as partly crystallised if neighbouring cations' bond-order vectors q₆ overlap by over 0.5 on average. One with a bond between two anions is also run in r²SCAN on 2×2×2 k-points, and fails unless it has a gap of at least 0.5 eV there. Any that fail several tests are counted under only one. The method's own check against measurements was made without these tests. A film counts as polarised if its ions' formal charges, such as −2 for O, add up to a dipole of over 15 e Å, or if its potential varies by over 1 eV with depth. That potential is r²SCAN's at the atoms, less the bulk glass's, averaged over each of six layers 3 Å deep, and without the part that the two surfaces share in the median of this design's films.", "check_against_measurements": {"summary": "This method failed its check, against 20 barriers for holes by photoemission on MoS₂ and WS₂ of one or more layers. A change of insulator was 1.31 eV off (root mean square), where 0.5 was allowed and predicting no change gives 1.28. The values were 1.0 eV off, and the worst, one each of TiO₂ and ZnO, 2.5 eV. Three changes of channel on silica were 0.95 eV off, against 0.57. Six conduction edges by internal photoemission were from 0.4 eV too low to 1.4 eV too high. These figures are from before hydrogen was tethered to the anions in the melt. The channel's gap, which the barrier for electrons subtracts, is unchecked, as are the density, the permittivity and the bonds.", "properties": {}}, "caveats": ["A stack has a gap if r²SCAN gives it over 0.3 eV at its one k-point. The others are averaged in, and the mean is unsound if they are the majority.", "By our own rule, a cell is partly crystallised if its cations' strongest Bragg peak is over half a perfect crystal's. Glassy ones have 0.15 to 0.4 of it, and some lie between.", "The hybrid's gaps of these glasses can miss those of real films by about 2 eV either way. Silica's is 9.9 eV against a measured 8.9 (Afanas'ev and Stesmans, 2000).", "The quick quench leaves defects in some films, such as molecules of water, or silicon with under four anions."], "caution": "Some of these results are doubtful; see the notes after them.", "against_photoemission": "This very pair wasn't compared. In the check's SiO₂ on multilayer WSe₂, the insulator's conduction edge over the channel's valence edge is 0.41 eV below one group's measured value. This design may miss by another amount.", "this_stack": {"electron_barrier_ev": 1.782, "hole_barrier_ev": 3.475, "r2scan_gap_at_one_k_point_ev": 2.113}, "mean_of_all_stacks": {"electron_barrier_ev": 1.449, "hole_barrier_ev": 3.807, "percent_with_a_gap": 100.0}, "stacks_in_the_mean": "11 of 16", "partly_crystallised": false, "strongest_bragg_peak_of_the_cations": 0.2, "closest_pair_across_without_hydrogen": {"atoms": "Se–Zn", "angstrom": 2.53}, "hydrogens_on_no_anion": 0, "oxygens_with_two_or_more_hydrogens": 1, "silicons_with_under_four_anions": 0, "quench_ps": 14.4, "structure_from_learned_potential": {"lattice_angstrom": [[11.424, 0.0, 0.0], [-5.712, 9.894, 0.0], [0.0, 0.0, 27.463]], "sites_fractional": [["W", 0.2074, 0.7226, 0.0602], ["Se", 0.8721, 0.3865, 0.001], ["Se", 0.8763, 0.3916, 0.1212], ["W", 0.3751, 0.0552, 0.0612], ["Se", 0.0406, 0.7216, 0.9997], ["Se", 0.0415, 0.7235, 0.1209], ["W", 0.2113, 0.2229, 0.0599], ["Se", 0.875, 0.8895, 0.9991], ["Se", 0.8746, 0.8886, 0.1202], ["W", 0.3747, 0.5558, 0.0597], ["Se", 0.0421, 0.2221, 0.0], ["Se", 0.0437, 0.223, 0.1191], ["W", 0.5415, 0.8898, 0.0609], ["Se", 0.2068, 0.5555, 0.9993], ["Se", 0.2089, 0.5564, 0.1205], ["W", 0.5423, 0.3895, 0.0611], ["Se", 0.2099, 0.0555, 0.9995], ["Se", 0.2076, 0.0553, 0.1205], ["W", 0.709, 0.7226, 0.0597], ["Se", 0.377, 0.3896, 0.9994], ["Se", 0.3755, 0.3911, 0.1205], ["W", 0.8738, 0.0544, 0.0604], ["Se", 0.5419, 0.7236, 0.9994], ["Se", 0.5417, 0.7216, 0.1202], ["W", 0.708, 0.221, 0.0628], ["Se", 0.3752, 0.8896, 1.0], ["Se", 0.3737, 0.8876, 0.1212], ["W", 0.8748, 0.5567, 0.0605], ["Se", 0.5436, 0.222, 0.0014], ["Se", 0.5407, 0.222, 0.1229], ["W", 0.0412, 0.8889, 0.0599], ["Se", 0.7082, 0.5542, 0.9996], ["Se", 0.709, 0.5581, 0.1211], ["W", 0.0419, 0.39, 0.0602], ["Se", 0.7079, 0.0579, 0.0014], ["Se", 0.7084, 0.0533, 0.1225], ["Zn", 0.1389, 0.6535, 0.6633], ["Zn", 0.6417, 0.0692, 0.3167], ["Si", 0.1261, 0.4252, 0.7287], ["Si", 0.1941, 0.406, 0.6148], ["O", 0.2915, 0.3718, 0.583], ["O", 0.8629, 0.8103, 0.2299], ["O", 0.576, 0.0787, 0.8409], ["O", 0.325, 0.698, 0.3693], ["Si", 0.2578, 0.1437, 0.25], ["O", 0.579, 0.696, 0.4787], ["Si", 0.9142, 0.8694, 0.8427], ["Si", 0.1971, 0.9976, 0.809], ["O", 0.9485, 0.7788, 0.8816], ["O", 0.2725, 0.9538, 0.7673], ["Zn", 0.9538, 0.4299, 0.2852], ["O", 0.0587, 0.2662, 0.74], ["Zn", 0.1031, 0.2601, 0.2093], ["O", 0.5978, 0.3391, 0.7109], ["O", 0.3402, 0.609, 0.5167], ["O", 0.7158, 0.5051, 0.4003], ["O", 0.1938, 0.7236, 0.5397], ["O", 0.2786, 0.7678, 0.2319], ["Zn", 0.5146, 0.193, 0.5748], ["Si", 0.0115, 0.2882, 0.3705], ["O", 0.9806, 0.7467, 0.5562], ["Si", 0.384, 0.4665, 0.703], ["Zn", 0.9161, 0.3099, 0.6425], ["Si", 0.6672, 0.4262, 0.2898], ["Si", 0.5143, 0.3821, 0.7463], ["O", 0.5289, 0.5312, 0.7381], ["O", 0.7011, 0.2052, 0.7569], ["O", 0.9296, 0.277, 0.419], ["O", 0.9582, 0.6128, 0.819], ["O", 0.8157, 0.4003, 0.464], ["O", 0.2214, 0.9711, 0.554], ["O", 0.6978, 0.422, 0.2329], ["Zn", 0.3034, 0.5752, 0.8163], ["Si", 0.1501, 0.6918, 0.2705], ["Zn", 0.6387, 0.3518, 0.8602], ["O", 0.4705, 0.5118, 0.6506], ["O", 0.0987, 0.1163, 0.5323], ["O", 0.6865, 0.1365, 0.448], ["Zn", 0.4785, 0.8968, 0.6674], ["O", 0.2312, 0.162, 0.3092], ["O", 0.7836, 0.3194, 0.8445], ["O", 0.7674, 0.7916, 0.8205], ["O", 0.9377, 0.5434, 0.91], ["Si", 0.1687, 0.0381, 0.5128], ["O", 0.9978, 0.6009, 0.2491], ["O", 0.6691, 0.1389, 0.2533], ["Si", 0.8313, 0.2663, 0.4635], ["Zn", 0.1083, 0.8147, 0.3702], ["O", 0.5782, 0.3775, 0.4769], ["O", 0.7518, 0.5902, 0.3087], ["O", 0.3943, 0.6166, 0.2314], ["O", 0.3556, 0.5039, 0.3225], ["O", 0.9424, 0.2759, 0.3174], ["O", 0.8231, 0.8344, 0.5189], ["O", 0.9732, 0.6349, 0.3672], ["Si", 0.2953, 0.675, 0.5593], ["O", 0.5163, 0.3387, 0.3053], ["Si", 0.7205, 0.1791, 0.8139], ["O", 0.1572, 0.7955, 0.6275], ["O", 0.9925, 0.344, 0.2235], ["O", 0.5255, 0.5535, 0.5563], ["O", 0.0596, 0.9013, 0.4805], ["O", 0.2512, 0.957, 0.8601], ["O", 0.067, 0.182, 0.3717], ["Zn", 0.3868, 0.339, 0.846], ["Si", 0.3953, 0.8585, 0.3794], ["Si", 0.7347, 0.4796, 0.4575], ["O", 0.5362, 0.0612, 0.5517], ["O", 0.0369, 0.9126, 0.8016], ["O", 0.168, 0.5728, 0.2972], ["O", 0.0619, 0.4721, 0.6839], ["Si", 0.9219, 0.7758, 0.5069], ["O", 0.1775, 0.5206, 0.8699], ["Si", 0.0912, 0.0735, 0.3434], ["O", 0.2951, 0.5173, 0.7425], ["O", 0.6235, 0.9866, 0.6298], ["O", 0.2231, 0.5607, 0.6024], ["O", 0.7798, 0.4028, 0.3241], ["O", 0.7601, 0.2871, 0.6648], ["Zn", 0.6198, 0.6226, 0.8333], ["O", 0.7341, 0.9948, 0.9031], ["Zn", 0.8468, 0.1637, 0.2554], ["Si", 0.2557, 0.553, 0.3425], ["O", 0.2465, 0.1568, 0.8105], ["O", 0.1419, 0.4393, 0.3765], ["Zn", 0.4166, 0.9297, 0.8318], ["O", 0.0957, 0.6991, 0.7396], ["O", 0.4666, 0.2805, 0.8966], ["O", 0.3305, 0.8039, 0.7036], ["O", 0.9675, 0.9708, 0.3089], ["O", 0.3837, 0.4286, 0.4756], ["O", 0.3539, 0.3101, 0.7237], ["O", 0.4986, 0.3285, 0.5971], ["O", 0.8194, 0.1159, 0.819], ["Si", 0.2542, 0.8047, 0.7529], ["O", 0.8274, 0.6312, 0.4796], ["Zn", 0.3491, 0.9519, 0.2748], ["Zn", 0.3859, 0.3602, 0.341], ["O", 0.7509, 0.9423, 0.4493], ["O", 0.9651, 0.2418, 0.8978], ["Si", 0.6766, 0.0082, 0.4183], ["Si", 0.6988, 0.8449, 0.4964], ["Si", 0.4191, 0.3129, 0.4603], ["Si", 0.5649, 0.9496, 0.5746], ["Zn", 0.5779, 0.2235, 0.2223], ["Si", 0.7313, 0.3247, 0.7175], ["O", 0.0718, 0.481, 0.7763], ["O", 0.289, 0.8983, 0.4025], ["Si", 0.9652, 0.958, 0.2493], ["Zn", 0.999, 0.1972, 0.5372], ["O", 0.1239, 0.9889, 0.3818], ["O", 0.9397, 0.0784, 0.2289], ["O", 0.7256, 0.5464, 0.8672], ["O", 0.1701, 0.8201, 0.3012], ["Si", 0.8893, 0.6151, 0.8716], ["Zn", 0.8631, 0.653, 0.2426], ["O", 0.516, 0.8975, 0.4171], ["Si", 0.4569, 0.57, 0.507], ["O", 0.1217, 0.003, 0.234], ["Si", 0.1392, 0.8105, 0.5711], ["O", 0.9537, 0.0138, 0.8681], ["O", 0.3831, 0.1133, 0.2416], ["Zn", 0.177, 0.2154, 0.7602], ["O", 0.6517, 0.9121, 0.538], ["Zn", 0.3041, 0.0727, 0.4106], ["O", 0.8501, 0.4709, 0.7386], ["O", 0.4225, 0.8035, 0.5849], ["Si", 0.8737, 0.0987, 0.8726], ["O", 0.3139, 0.1528, 0.4824], ["O", 0.4529, 0.9438, 0.3281], ["Si", 0.986, 0.5587, 0.7694], ["Si", 0.4523, 0.4375, 0.5982], ["O", 0.5289, 0.3476, 0.801], ["O", 0.2307, 0.3983, 0.6714], ["O", 0.3915, 0.2716, 0.4031], ["Si", 0.8197, 0.5464, 0.3556], ["O", 0.0388, 0.2957, 0.6028], ["Zn", 0.9756, 0.4097, 0.8817], ["O", 0.8853, 0.2515, 0.515], ["O", 0.3151, 0.7641, 0.7999], ["O", 0.4303, 0.5229, 0.8426], ["O", 0.7376, 0.0442, 0.3645], ["O", 0.2679, 0.2699, 0.2214], ["H", 0.3908, 0.5715, 0.2625], ["H", 0.4782, 0.6374, 0.216], ["H", 0.966, 0.3714, 0.194], ["H", 0.3313, 0.7199, 0.2285], ["H", 0.4201, 0.1836, 0.8997], ["H", 0.2179, 0.4941, 0.8951], ["H", 0.6611, 0.0082, 0.8923], ["H", 0.1766, 0.8874, 0.8789]]}, "structure_after_r2scan": {"lattice_angstrom": [[11.424, 0.0, 0.0], [-5.712, 9.894, 0.0], [0.0, 0.0, 27.463]], "sites_fractional": [["W", 0.2837, 0.7748, 0.0598], ["Se", 0.9504, 0.4407, 0.9997], ["Se", 0.9513, 0.4445, 0.12], ["W", 0.4496, 0.1071, 0.0602], ["Se", 0.1168, 0.7745, 0.9984], ["Se", 0.1174, 0.7767, 0.1205], ["W", 0.2875, 0.276, 0.0596], ["Se", 0.949, 0.9412, 0.9982], ["Se", 0.9515, 0.9428, 0.1198], ["W", 0.4508, 0.6079, 0.0605], ["Se", 0.1182, 0.2756, 0.999], ["Se", 0.1178, 0.275, 0.1183], ["W", 0.6176, 0.9421, 0.0605], ["Se", 0.2852, 0.6088, 0.9989], ["Se", 0.2841, 0.6092, 0.121], ["W", 0.6176, 0.4427, 0.0612], ["Se", 0.2846, 0.1083, 0.9988], ["Se", 0.2828, 0.1074, 0.1203], ["W", 0.7842, 0.7754, 0.0601], ["Se", 0.4533, 0.443, 0.999], ["Se", 0.4505, 0.442, 0.1217], ["W", 0.9484, 0.1071, 0.0593], ["Se", 0.6171, 0.775, 0.9995], ["Se", 0.6177, 0.775, 0.1213], ["W", 0.7841, 0.274, 0.0611], ["Se", 0.4513, 0.9418, 0.9991], ["Se", 0.4496, 0.9405, 0.1211], ["W", 0.9504, 0.6095, 0.0596], ["Se", 0.6184, 0.2759, 0.0003], ["Se", 0.6149, 0.2722, 0.1222], ["W", 0.1169, 0.9421, 0.0592], ["Se", 0.7827, 0.6079, 0.9993], ["Se", 0.7859, 0.6107, 0.1214], ["W", 0.1185, 0.444, 0.0597], ["Se", 0.7823, 0.109, 0.9995], ["Se", 0.7844, 0.1073, 0.1217], ["Zn", 0.1138, 0.6346, 0.6627], ["Zn", 0.6531, 0.0813, 0.3177], ["Si", 0.1005, 0.3998, 0.7246], ["Si", 0.179, 0.3942, 0.6148], ["O", 0.2834, 0.3615, 0.587], ["O", 0.8683, 0.8183, 0.2262], ["O", 0.5289, 0.0448, 0.8342], ["O", 0.3211, 0.7049, 0.3661], ["Si", 0.2656, 0.1533, 0.2485], ["O", 0.5717, 0.693, 0.4841], ["Si", 0.8566, 0.8227, 0.8411], ["Si", 0.1449, 0.9571, 0.8089], ["O", 0.8854, 0.7277, 0.8793], ["O", 0.2248, 0.9158, 0.7681], ["Zn", 0.951, 0.4367, 0.2842], ["O", 0.0249, 0.2394, 0.7354], ["Zn", 0.1137, 0.2726, 0.2105], ["O", 0.5606, 0.2997, 0.7099], ["O", 0.3321, 0.6037, 0.5206], ["O", 0.7145, 0.5107, 0.3994], ["O", 0.1814, 0.7144, 0.5417], ["O", 0.2828, 0.7761, 0.2294], ["Zn", 0.5732, 0.2197, 0.6079], ["Si", 0.0054, 0.2925, 0.3681], ["O", 0.9699, 0.7416, 0.5565], ["Si", 0.3564, 0.441, 0.7067], ["Zn", 0.8955, 0.2972, 0.6395], ["Si", 0.6669, 0.4416, 0.2891], ["Si", 0.4704, 0.3321, 0.7468], ["O", 0.4971, 0.4883, 0.7448], ["O", 0.6681, 0.1626, 0.7501], ["O", 0.9256, 0.2772, 0.4176], ["O", 0.9206, 0.5722, 0.8184], ["O", 0.814, 0.404, 0.4624], ["O", 0.2109, 0.9628, 0.5548], ["O", 0.6999, 0.4398, 0.232], ["Zn", 0.2438, 0.5283, 0.82], ["Si", 0.1506, 0.6991, 0.2668], ["Zn", 0.5916, 0.3022, 0.8571], ["O", 0.4496, 0.5009, 0.6568], ["O", 0.0956, 0.1157, 0.5331], ["O", 0.6807, 0.14, 0.4469], ["Zn", 0.453, 0.8524, 0.6748], ["O", 0.2347, 0.1659, 0.3079], ["O", 0.7411, 0.2786, 0.8379], ["O", 0.7133, 0.7489, 0.8159], ["O", 0.8612, 0.4864, 0.9079], ["Si", 0.164, 0.035, 0.5138], ["O", 0.9979, 0.6081, 0.2455], ["O", 0.6742, 0.151, 0.2541], ["Si", 0.827, 0.2686, 0.4618], ["Zn", 0.1079, 0.8235, 0.3663], ["O", 0.5752, 0.3792, 0.4757], ["O", 0.7499, 0.603, 0.3089], ["O", 0.4291, 0.6537, 0.2362], ["O", 0.3494, 0.5059, 0.3224], ["O", 0.9299, 0.2771, 0.3161], ["O", 0.8175, 0.8358, 0.5214], ["O", 0.9726, 0.6443, 0.3658], ["Si", 0.2846, 0.6694, 0.5623], ["O", 0.5159, 0.3501, 0.3041], ["Si", 0.6769, 0.1366, 0.8087], ["O", 0.1396, 0.783, 0.6289], ["O", 0.9991, 0.3528, 0.2236], ["O", 0.5155, 0.5505, 0.5625], ["O", 0.0519, 0.9, 0.4811], ["O", 0.2026, 0.9213, 0.8603], ["O", 0.0682, 0.1923, 0.3672], ["Zn", 0.3428, 0.2955, 0.8462], ["Si", 0.394, 0.8654, 0.3769], ["Si", 0.7307, 0.4818, 0.4565], ["O", 0.5545, 0.0727, 0.5738], ["O", 0.9849, 0.8695, 0.8019], ["O", 0.1666, 0.579, 0.2939], ["O", 0.0309, 0.4495, 0.6817], ["Si", 0.9142, 0.7755, 0.5076], ["O", 0.1189, 0.4733, 0.874], ["Si", 0.0915, 0.0806, 0.3406], ["O", 0.2677, 0.4912, 0.7436], ["O", 0.6084, 0.9422, 0.6422], ["O", 0.2125, 0.5518, 0.6049], ["O", 0.7797, 0.4154, 0.3222], ["O", 0.726, 0.2658, 0.6581], ["Zn", 0.5635, 0.5748, 0.8221], ["O", 0.6756, 0.9564, 0.903], ["Zn", 0.8477, 0.1695, 0.2492], ["Si", 0.2504, 0.5586, 0.3403], ["O", 0.1925, 0.1159, 0.8091], ["O", 0.1315, 0.4466, 0.3734], ["Zn", 0.3668, 0.8955, 0.8322], ["O", 0.0544, 0.6647, 0.7385], ["O", 0.4267, 0.2404, 0.8966], ["O", 0.2949, 0.7692, 0.7067], ["O", 0.971, 0.9793, 0.3048], ["O", 0.3782, 0.4247, 0.4807], ["O", 0.317, 0.2776, 0.7212], ["O", 0.503, 0.3328, 0.6033], ["O", 0.7702, 0.0686, 0.8173], ["Si", 0.2115, 0.7683, 0.7545], ["O", 0.8197, 0.6325, 0.4796], ["Zn", 0.355, 0.9586, 0.2727], ["Zn", 0.3829, 0.3646, 0.3412], ["O", 0.7367, 0.9418, 0.4548], ["O", 0.9111, 0.1959, 0.8975], ["Si", 0.6688, 0.0067, 0.4199], ["Si", 0.6887, 0.8433, 0.5017], ["Si", 0.4142, 0.3117, 0.462], ["Si", 0.5595, 0.9392, 0.5861], ["Zn", 0.5858, 0.2373, 0.2222], ["Si", 0.6965, 0.2891, 0.715], ["O", 0.0454, 0.4529, 0.7739], ["O", 0.2876, 0.9069, 0.3986], ["Si", 0.9718, 0.9665, 0.2452], ["Zn", 0.9919, 0.1921, 0.5336], ["O", 0.1179, 0.9947, 0.3805], ["O", 0.9477, 0.0891, 0.2253], ["O", 0.6708, 0.4976, 0.8539], ["O", 0.1722, 0.8278, 0.2979], ["Si", 0.8309, 0.5668, 0.867], ["Zn", 0.8574, 0.6528, 0.2349], ["O", 0.508, 0.8987, 0.4172], ["Si", 0.4499, 0.5657, 0.5121], ["O", 0.1296, 0.0145, 0.2306], ["Si", 0.1276, 0.8033, 0.5723], ["O", 0.892, 0.9622, 0.8693], ["O", 0.3913, 0.1231, 0.2406], ["Zn", 0.1337, 0.1795, 0.7577], ["O", 0.6412, 0.906, 0.545], ["Zn", 0.2974, 0.0771, 0.4098], ["O", 0.8155, 0.4305, 0.7372], ["O", 0.4072, 0.7994, 0.5889], ["Si", 0.8179, 0.0525, 0.8726], ["O", 0.3068, 0.1491, 0.4821], ["O", 0.4592, 0.953, 0.3265], ["Si", 0.951, 0.5223, 0.7684], ["Si", 0.4444, 0.4314, 0.6037], ["O", 0.4691, 0.2766, 0.7993], ["O", 0.2034, 0.3806, 0.6724], ["O", 0.3854, 0.2766, 0.4041], ["Si", 0.8189, 0.5577, 0.3545], ["O", 0.024, 0.2876, 0.6004], ["Zn", 0.9157, 0.3621, 0.8822], ["O", 0.8813, 0.2515, 0.513], ["O", 0.2642, 0.725, 0.803], ["O", 0.3742, 0.4735, 0.8395], ["O", 0.7343, 0.0394, 0.3667], ["O", 0.2793, 0.2838, 0.222], ["H", 0.4103, 0.5949, 0.2649], ["H", 0.5256, 0.6996, 0.2314], ["H", 0.985, 0.3927, 0.1945], ["H", 0.3405, 0.733, 0.2284], ["H", 0.377, 0.144, 0.9014], ["H", 0.1491, 0.4271, 0.8957], ["H", 0.6073, 0.9788, 0.8943], ["H", 0.1315, 0.8529, 0.8806]]}, "definitions": "The barrier for holes is the channel's valence edge less the insulator's, and that for electrons is the insulator's conduction edge less the channel's. By our own rule, the glass's valence edge passes over one filled level for every 20 anions, which in oxides usually puts it 0.2 to 0.7 eV under the highest, and with nitrogen can put it further. Its conduction edge passes over up to as many empty levels that are spread over fewer than ten atoms.", "notes_on_the_results": {"caveats": ["The barriers rest on the dipoles of the film's faces, which the potential and the assumed amount of hydrogen set, and the standard errors leave that out. The potential feels no long-range field, and nothing keeps a film unpolarised. So a stack's barriers are for the film's middle, between faces whose own can differ by up to 1 eV in the stacks that count. An insulator that is grown on a sheet may meet it quite differently, and its screening of the sheet's gap isn't included."]}, "run_times": ["r²SCAN and HSE06 on the channel in our DFT code, 2 runs (3 to 12 atoms): 24 to 45 s each on 16 vCPUs (AMD EPYC, Intel Xeon).", "melt, quench and vibrations of the glass with PET-MAD, 6 runs (122 atoms): 2,697 to 2,878 s each on 4 vCPUs (AMD EPYC).", "r²SCAN relaxation of the glass in our DFT code, 6 runs (122 atoms): 126 to 571 s each on 16 vCPUs (AMD EPYC).", "levels of the glass in our DFT code, once with HSE06 and twice with dielectric-dependent PBE0, 6 runs (122 atoms): 327 to 567 s each on 16 vCPUs (AMD EPYC, Intel Xeon).", "melt and quench of the film with PET-MAD, 16 runs (155 atoms): 1,751 to 3,048 s each on 4 vCPUs (AMD EPYC).", "relaxation of the sheet on the film with PET-MAD and D3, 16 runs (191 atoms): 225 to 1,065 s each on 4 vCPUs (AMD EPYC).", "r²SCAN+rVV10 relaxation of the stack in our DFT code, 16 runs (191 atoms): 89 to 260 s each on 16 vCPUs (AMD EPYC, Intel Xeon)."]}